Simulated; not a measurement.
{"formula": "CoRuIr2O8", "space_group": "Cmmm", "property": "electric field gradients and quadrupole couplings", "method": {"name": "r²SCAN+U (U = 2.3 eV on Co)", "program": "dft", "known_error": "These runs use the DFT code's usual PAW data, as the ground state did."}, "notes": ["The gradients are for atoms at rest. Vzz is the tensor's principal value of largest size. A coupling is the size of eQVzz/h, for the isotope's tabulated quadrupole moment Q (Stone, IAEA, INDC(NDS)-0833, 2021). A site's number counts its element's sites in the structure's order.", "Spin–orbit coupling is left out, which can move the gradients at and beside Ir. In our tests it moved some heavy elements' by next to nothing, and Bi's in Bi₂Se₃ by over half.", "The remaining notes are on the crystal's structure and ground state.", "The magnetic orders were compared without spin–orbit coupling, which is strong on Ru and Ir, and can change which is lowest.", "r²SCAN+U can choose the wrong magnetic order, or give one to a crystal that really has none."], "caution": "Some of these results are doubtful; see the notes after them.", "values": {"sites": {"Co": {"Vzz_1e21_V_per_m2": -10.7, "asymmetry": 0.04, "isotope": "59Co", "quadrupole_coupling_size_MHz": 109, "highest_NQR_line_MHz": 23.3}, "Ru": {"Vzz_1e21_V_per_m2": 11.4, "asymmetry": 0.33, "isotope": "101Ru", "quadrupole_coupling_size_MHz": 127, "highest_NQR_line_MHz": 37.3}, "Ir": {"Vzz_1e21_V_per_m2": -19.4, "asymmetry": 0.69, "Vzz_axis": "along c", "isotope": "191Ir", "quadrupole_coupling_size_MHz": 383, "highest_NQR_line_MHz": 206}, "O1": {"Vzz_1e21_V_per_m2": -7.98, "asymmetry": 0.52, "isotope": "17O", "quadrupole_coupling_size_MHz": 4.94, "highest_NQR_line_MHz": 1.41}, "O2": {"Vzz_1e21_V_per_m2": -8.55, "asymmetry": 0.06, "isotope": "17O", "quadrupole_coupling_size_MHz": 5.29, "highest_NQR_line_MHz": 1.59}, "O3": {"Vzz_1e21_V_per_m2": 5.56, "asymmetry": 0.37, "isotope": "17O", "quadrupole_coupling_size_MHz": 3.44, "highest_NQR_line_MHz": 1.01}}}, "structure": {"cell": {"a": 6.325, "b": 6.389, "c": 6.233}, "sites": [["Co", "2a", 0, 0, 0], ["Ru", "2d", 0, 0, 0.5], ["Ir", "4l", 0, 0.5, 0.2485], ["O", "4i", 0, 0.3088, 0], ["O", "4j", 0, 0.3076, 0.5], ["O", "8o", 0.1984, 0, 0.2603]], "relaxed_in": "r²SCAN+U (U = 2.3 eV on Co)", "starting_structure": "a calculated one from the Alexandria database"}, "ground_state": {"method": "r²SCAN+U", "program": "dft", "energy_above_hull_meV_per_atom": 0, "magnetic_order": "antiferromagnetic"}, "notes_on_the_results": {"notes": ["By Löwdin's projections in the DFT code, Ir's d orbitals hold 6.88 electrons, and dxy + dx²−y² − (dxz + dyz)/2 − dz² is −0.12, with z along the axis of Vzz. These counts move charge from anions to cations, so they compare only between sites with like neighbours, and to about 0.03 electron. A positive imbalance makes Vzz more positive, but uneven p orbitals, which aren't counted, often outweigh it.", "The gradient at Ir is less sure than the known error says.", "At Co, Ru, O1, O2 and O3, a coarser mesh of k-points may change the gradient by up to a quarter, or by 0.04 × 10²¹ V/m² where it is small.", "The gradients are those of the magnetic state, whose order, uneven filling of the orbitals or slight distortion can give a site a gradient or an asymmetry that the structure's symmetry forbids. Where it makes a site's atoms differ, the largest is given. Vzz runs from −19.4 to −16.6 at Ir and from +5.17 to +5.56 at O3. An NQR line leaves out the hyperfine field of that order, which would split it.", "The gradient at Ir or Ru depends on how its open d shell is filled, which spin–orbit coupling, left out here, can change. In our tests on four salts of Fe with nearly degenerate d orbitals, the splittings were mostly 1.6 to 3 times too large.", "The remaining notes are on the crystal's structure and ground state.", "The electrons with a U may settle in several states, and this is the lowest that a search found in this cell.", "The crystal comes out as a metal with its U, which suits insulators: a U favours moments, and an order of charges or orbitals that would open a gap can be missed.", "We don't give the band gap with spin–orbit coupling, which is in doubt."]}, "run_times": {"this_property": ["r²SCAN+U single point with electric field gradients (24 atoms, 768 k-points, spin-polarised): 3.5 min on 16 vCPUs (Intel Xeon).", "r²SCAN+U single point with electric field gradients on a coarser k-mesh as a check (24 atoms, 384 k-points, spin-polarised): 81 s on 16 vCPUs (Intel Xeon).", "r²SCAN+U single point (24 atoms, 384 k-points, spin-polarised): 2.3 min on 16 vCPUs (AMD EPYC).", "Together these used 1.9 vCPU-hours."]}}